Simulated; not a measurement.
{"formula": "ZrP5", "space_group": "P2_1/m", "property": "plasma frequency and Fermi velocity", "method": {"name": "r²SCAN", "program": "The DFT code and BoltzTraP2 26.3.1", "known_error": "In our tests on 28 metals, its plasma frequencies missed the measured ones by 13% in the median and were mostly too high, most of all in the magnets Fe and FeSn, at 1.7 and 2.6 times the measured."}, "notes": ["BoltzTraP2 interpolated the bands from 1044 irreducible k-points. The sums over the Fermi surface are at 300 K, without spin–orbit coupling. The plasma frequency is Drude's, unscreened. All electrons are taken to have one mean free path λ, which isn't calculated. Correlations that make electrons heavier are left out.", "These are the figures of the magnetic order that is given, and can change much with that order."], "caution": "The crystal's structure or ground state is in some doubt; see the notes after the results.", "values": {"plasma_frequency_eV": 1.62, "rms_fermi_velocity_1e5_m_per_s": 2.65, "resistivity_times_mean_free_path_1e-16_ohm_m2": 59.1, "lowest_plasma_frequency_eV": 1.32, "highest_plasma_frequency_eV": 1.86, "resistivity_times_mean_free_path_along_best_axis_1e-16_ohm_m2": 48.4, "resistivity_times_mean_free_path_along_worst_axis_1e-16_ohm_m2": 81.1}, "structure": {"cell": {"a": 4.757, "b": 9.08, "c": 5.142, "beta": 101.65}, "sites": [["Zr", "2e", 0.0113, 0.25, 0.1618], ["P", "2e", 0.7483, 0.25, 0.617], ["P", "4f", 0.2736, 0.0266, 0.9091], ["P", "4f", 0.3808, 0.0982, 0.5366]], "relaxed_in": "r²SCAN", "starting_structure": "a calculated one from the Alexandria database"}, "ground_state": {"method": "r²SCAN", "program": "dft", "energy_above_hull_meV_per_atom": 82, "magnetic_order": "antiferromagnetic"}, "notes_on_the_results": {"notes": ["The plasma frequency is 1.86 eV at 16° from the normal to the bc plane, 1.62 along b and 1.32 at 16° from c, with a root mean square of 1.62. On their own k-mesh, these sums have 0.26 states per eV and atom at the Fermi level.", "The resistivity times λ is 48.4 × 10⁻¹⁶ Ω m² at 12° from the normal to the bc plane, 56.2 along b and 81.1 at 12° from c, with a harmonic mean of 59.1.", "The remaining notes are on the crystal's structure and ground state.", "Only some starts reach its moments, and DFT often gives such a metal moments that the real one lacks, so this one's may not be real."]}, "run_times": {"this_property": ["r²SCAN single point with band energies, 8 runs (24 atoms, 224 k-points, spin-polarised): from 35 s (bands at 58 k-points) to 2.0 min (bands at 522 k-points) on 16 vCPUs (AMD EPYC), summing to 9.9 min.", "BoltzTraP2, band interpolation and Boltzmann transport, 4 runs (24 atoms, 10 bands): from 1 s (151 irreducible k-points) to 6 s (1,044 irreducible k-points) on 4 vCPUs (AMD EPYC), summing to 12 s.", "Together these used 2.6 vCPU-hours."]}}